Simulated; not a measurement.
{"formula": "NbCr2", "space_group": "Fd-3m", "property": "relaxed structure and ground state", "method": {"name": "r²SCANh", "program": "dft", "in_general": "The crystal is relaxed with density functional theory in a plane-wave PAW code, using r²SCANh, a hybrid of r²SCAN with a tenth of exact exchange, with spin. DFT starts from a learned potential's guess (PET-MAD or PET-OMat) where that lies near the starting structure, and from the starting structure too where the guess goes far. A few collinear magnetic orders are tried wherever a moment survives, and the relaxation keeps the starting symmetry unless such an order lowers it. All this is at 0 K, for perfectly ordered crystals, without zero-point energy, spin–orbit coupling, a Hubbard U or long-range dispersion forces. Here r²SCAN relaxes each crystal first and searches its magnetic orders. r²SCANh then relaxes it again on a coarser k-mesh, and its energy is corrected to the usual mesh by the change that r²SCAN shows between the two. That leaves an error of about 2 meV per atom in an insulator, and up to 20 in a metal. Where both functionals give a crystal no moments and a gap of over 0.15 eV, and r²SCAN shows that the coarser mesh displaces its structure, that is corrected in the same way."}, "notes": ["r²SCANh began from r²SCAN's result, and ran on a coarser k-mesh. Its energy is corrected to the usual mesh by the change that r²SCAN shows between the two, which in a metal leaves it uncertain by 5 to 20 meV per atom."], "values": {"volume_Å3_per_atom": 13.63, "density_g_per_cm3": 8.0, "formation_energy_eV_per_atom": 0.465, "band_gap_eV": 0.0, "magnetic_order": "ferromagnetic", "net_spin_moment_μB_per_formula_unit": 0.22, "largest_atomic_spin_moment_μB": 0.11}, "structure": {"origin_choice": 2, "cell": {"a": 6.89}, "sites": [["Nb", "8a", 0.125, 0.125, 0.125], ["Cr", "16d", 0.5, 0.5, 0.5]], "relaxed_in": "r²SCANh", "starting_structure": "a measured one from the Crystallography Open Database", "before_relaxation": {"space_group": "Fd-3m", "origin_choice": 2, "cell": {"a": 6.974}, "sites": [["Nb", "8a", 0.125, 0.125, 0.125], ["Cr", "16d", 0.5, 0.5, 0.5]]}}, "measured": ["Measured at an unlisted temperature: a = 6.974 Å (Izvestiya Akademii Nauk SSSR, Neorganicheskie Materialy 1, 2205, 1965; COD 1524739). The relaxed volume is 3.6% smaller."], "notes_on_the_results": {"notes": ["Relaxed NbCr₂: space group Fd-3m, 6 atoms in the primitive cell, 13.63 Å³ per atom, 8.00 g/cm³", "Neighbours: Nb has 12 Cr at 2.86 Å and 4 Nb at 2.98 Å. Cr has 6 Cr at 2.44 Å and 6 Nb at 2.86 Å [icosahedron].", "Formation energy: 0.465 eV per atom, from bcc Nb (space group Im-3m) and antiferromagnetic bcc Cr (space group Im-3m).", "Magnetism: ferromagnetic, with a net moment of 0.22 μB per formula unit (μ₀M = 0.064 T). The moments within atomic spheres, whose radii are about 0.4 of each atom's shortest bond and so grow with it, are Cr 0.11 μB. r²SCAN gives smaller moments or none. These came from a start with parallel high spins in r²SCANh, which ended 1 meV per atom below its run from r²SCAN's state, before any atom moved. Opposed spins of that size weren't tried, so they may lie lower.", "r²SCAN had relaxed the crystal to 13.77 Å³ per atom.", "Band gap (r²SCANh): none, so it is a metal."]}, "run_times": {"this_calculation": ["r²SCAN single point, 25 runs: from 2 s (6 atoms, 432 k-points, light settings) to 70 s (12 atoms, 216 k-points, spin-polarised, light settings) on 4 vCPUs, summing to 9.7 min.", "r²SCAN relaxation (6 atoms, 8×8×8 k-mesh, 4 steps): 9 s on 4 vCPUs (AMD EPYC).", "r²SCAN relaxation, 4 runs (12 atoms, spin-polarised): from 43 s (242 k-points, 8 steps) to 91 s (192 k-points, 10 steps) on 16 vCPUs (AMD EPYC), summing to 4.6 min.", "r²SCANh single point, 3 runs (6 atoms, 5×5×5 k-mesh): from 9 s to 75 s (spin-polarised) on 16 vCPUs (AMD EPYC), summing to 2.1 min.", "r²SCANh relaxation, 2 runs (6 atoms, 5×5×5 k-mesh, 4 steps): 51 s and 67 s (spin-polarised) on 16 vCPUs (AMD EPYC).", "Together these used 3.0 vCPU-hours."]}}